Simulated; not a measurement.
{"series": "Core levels after adsorption of CF3COOH on α-Al₂O₃(0001)", "what_changes": "how the surface is ended", "about": "These values are gathered from the members' own records, and the series may have further members that aren't given here. A pair of members is compared in the methods that have both. The methods disagree on it if two put it in opposite orders, each by more than any stated margin, and it's otherwise too close to tell if one is within that margin. Signs are counted likewise. A percentage is null where the mean size is within the margin. Agreement between methods doesn't show that they're right.", "quantities": [{"quantity": "F 1s binding energy from the clean face's vacuum level, in eV", "methods_and_checks": ["Plane-wave PAW DFT in VASP 6.6.1, as the difference of total energies with and without a core hole, corrected on a surface for the hole's periodic images. Each functional takes the same structure, which r²SCAN+rVV10 in our DFT code relaxed, mostly from a learned potential's proposal. Each element's binding energies are tied to one measured line, so the functionals' agreement on their size shows little, and it's their changes between members that test them. The runs have a frozen core, and on our test molecules r²SCAN's 2p shifts of Al, Si, P and S were on average 6 to 7% larger than all-electron PySCF's, by up to 0.6 eV, and some metals' were off by as large a share or more. A small shift whose initial- and final-state parts nearly cancel can be off by a larger one. A member with unlike atoms of an element gives the sort that its note names. Unless the quantity names an element, that atom can be of another element from one member to the next, as the one that binds comes first. Outside metals each face has its own zero, its vacuum level, so a change of binding energy between faces includes that of their potentials, and spectra wouldn't show it as it stands. Members can differ in their site and coverage, and their own records have the known errors."], "members": [{"member": "bare α-Al₂O₃(0001)", "note": "1s of F in CF3COOH, bonded to C, and to Al of the surface; its sort is unchecked against measurements", "r²SCAN": 693.29, "HSE06": 693.27, "PBEsol": 693.22}, {"member": "hydroxylated α-Al₂O₃(0001), with 15.3 bridging OH per nm²", "note": "1s of F in CF3COOH, bonded to C; its own record has a doubt; its sort is unchecked against measurements", "r²SCAN": 692.64, "HSE06": 692.68, "PBEsol": 692.6}], "agreement": {"margin": 0.1, "all methods": {"on_each_member's_sign": {"agree": 2, "disagree": 0}, "on_each_pair's_order": {"agree": 1, "disagree": 0}}, "HSE06 against r²SCAN": {"on_each_member's_sign": {"agree": 2, "disagree": 0}, "on_each_pair's_order": {"agree": 1, "disagree": 0}, "mean_difference": 0.01, "mean_absolute_difference_as_percent_of_the_mean_size": 0.0, "mean_absolute_difference_in_changes_between_members_as_percent_of_their_mean_size": 9.2}, "PBEsol against r²SCAN": {"on_each_member's_sign": {"agree": 2, "disagree": 0}, "on_each_pair's_order": {"agree": 1, "disagree": 0}, "mean_difference": -0.055, "mean_absolute_difference_as_percent_of_the_mean_size": 0.0, "mean_absolute_difference_in_changes_between_members_as_percent_of_their_mean_size": 4.6}}}, {"quantity": "shift from free CF3COOH's F bonded to C, in eV", "methods_and_checks": ["Plane-wave PAW DFT in VASP 6.6.1, as the difference of total energies with and without a core hole, corrected on a surface for the hole's periodic images. Each functional takes the same structure, which r²SCAN+rVV10 in our DFT code relaxed, mostly from a learned potential's proposal. Each element's binding energies are tied to one measured line, so the functionals' agreement on their size shows little, and it's their changes between members that test them. The runs have a frozen core, and on our test molecules r²SCAN's 2p shifts of Al, Si, P and S were on average 6 to 7% larger than all-electron PySCF's, by up to 0.6 eV, and some metals' were off by as large a share or more. A small shift whose initial- and final-state parts nearly cancel can be off by a larger one. A member with unlike atoms of an element gives the sort that its note names. Unless the quantity names an element, that atom can be of another element from one member to the next, as the one that binds comes first. Outside metals each face has its own zero, its vacuum level, so a change of binding energy between faces includes that of their potentials, and spectra wouldn't show it as it stands. Members can differ in their site and coverage, and their own records have the known errors."], "members": [{"member": "bare α-Al₂O₃(0001)", "note": "1s of F in CF3COOH, bonded to C, and to Al of the surface; counted from free CF3COOH's F bonded to C; its sort is unchecked against measurements", "r²SCAN": -1.29, "HSE06": -1.35, "PBEsol": -1.32}, {"member": "hydroxylated α-Al₂O₃(0001), with 15.3 bridging OH per nm²", "note": "1s of F in CF3COOH, bonded to C; counted from free CF3COOH's F bonded to C; its own record has a doubt; its sort is unchecked against measurements", "r²SCAN": -1.93, "HSE06": -1.94, "PBEsol": -1.94}], "agreement": {"margin": 0.1, "all methods": {"on_each_member's_sign": {"agree": 2, "disagree": 0}, "on_each_pair's_order": {"agree": 1, "disagree": 0}}, "HSE06 against r²SCAN": {"on_each_member's_sign": {"agree": 2, "disagree": 0}, "on_each_pair's_order": {"agree": 1, "disagree": 0}, "mean_difference": -0.035, "mean_absolute_difference_as_percent_of_the_mean_size": 2.2, "mean_absolute_difference_in_changes_between_members_as_percent_of_their_mean_size": 7.8}, "PBEsol against r²SCAN": {"on_each_member's_sign": {"agree": 2, "disagree": 0}, "on_each_pair's_order": {"agree": 1, "disagree": 0}, "mean_difference": -0.02, "mean_absolute_difference_as_percent_of_the_mean_size": 1.2, "mean_absolute_difference_in_changes_between_members_as_percent_of_their_mean_size": 3.1}}}, {"quantity": "O 1s binding energy from the clean face's vacuum level, in eV", "methods_and_checks": ["Plane-wave PAW DFT in VASP 6.6.1, as the difference of total energies with and without a core hole, corrected on a surface for the hole's periodic images. Each functional takes the same structure, which r²SCAN+rVV10 in our DFT code relaxed, mostly from a learned potential's proposal. Each element's binding energies are tied to one measured line, so the functionals' agreement on their size shows little, and it's their changes between members that test them. The runs have a frozen core, and on our test molecules r²SCAN's 2p shifts of Al, Si, P and S were on average 6 to 7% larger than all-electron PySCF's, by up to 0.6 eV, and some metals' were off by as large a share or more. A small shift whose initial- and final-state parts nearly cancel can be off by a larger one. A member with unlike atoms of an element gives the sort that its note names. Unless the quantity names an element, that atom can be of another element from one member to the next, as the one that binds comes first. Outside metals each face has its own zero, its vacuum level, so a change of binding energy between faces includes that of their potentials, and spectra wouldn't show it as it stands. Members can differ in their site and coverage, and their own records have the known errors."], "members": [{"member": "bare α-Al₂O₃(0001)", "note": "1s of O in CF3COOH, bonded to C, and to Al of the surface; its sort is unchecked against measurements", "r²SCAN": 536.56, "HSE06": 536.52, "PBEsol": 536.62}, {"member": "hydroxylated α-Al₂O₃(0001), with 15.3 bridging OH per nm²", "note": "1s of O in CF3COOH, bonded to H and C; its own record has a doubt; its sort is unchecked against measurements", "r²SCAN": 537.16, "HSE06": 537.1, "PBEsol": 537.15}]}, {"quantity": "shift from free CF3COOH's O bonded to C, in eV", "methods_and_checks": ["Plane-wave PAW DFT in VASP 6.6.1, as the difference of total energies with and without a core hole, corrected on a surface for the hole's periodic images. Each functional takes the same structure, which r²SCAN+rVV10 in our DFT code relaxed, mostly from a learned potential's proposal. Each element's binding energies are tied to one measured line, so the functionals' agreement on their size shows little, and it's their changes between members that test them. The runs have a frozen core, and on our test molecules r²SCAN's 2p shifts of Al, Si, P and S were on average 6 to 7% larger than all-electron PySCF's, by up to 0.6 eV, and some metals' were off by as large a share or more. A small shift whose initial- and final-state parts nearly cancel can be off by a larger one. A member with unlike atoms of an element gives the sort that its note names. Unless the quantity names an element, that atom can be of another element from one member to the next, as the one that binds comes first. Outside metals each face has its own zero, its vacuum level, so a change of binding energy between faces includes that of their potentials, and spectra wouldn't show it as it stands. Members can differ in their site and coverage, and their own records have the known errors."], "members": [{"member": "bare α-Al₂O₃(0001)", "note": "1s of O in CF3COOH, bonded to C, and to Al of the surface; counted from free CF3COOH's O bonded to C; its sort is unchecked against measurements", "HSE06": -2.97, "PBEsol": -2.86}, {"member": "hydroxylated α-Al₂O₃(0001), with 15.3 bridging OH per nm²", "note": "1s of O in CF3COOH, bonded to C; counted from free CF3COOH's O bonded to C; its own record has a doubt; its sort is unchecked against measurements", "r²SCAN": -2.77, "HSE06": -2.84, "PBEsol": -2.76}]}, {"quantity": "C 1s binding energy from the clean face's vacuum level, in eV", "methods_and_checks": ["Plane-wave PAW DFT in VASP 6.6.1, as the difference of total energies with and without a core hole, corrected on a surface for the hole's periodic images. Each functional takes the same structure, which r²SCAN+rVV10 in our DFT code relaxed, mostly from a learned potential's proposal. Each element's binding energies are tied to one measured line, so the functionals' agreement on their size shows little, and it's their changes between members that test them. The runs have a frozen core, and on our test molecules r²SCAN's 2p shifts of Al, Si, P and S were on average 6 to 7% larger than all-electron PySCF's, by up to 0.6 eV, and some metals' were off by as large a share or more. A small shift whose initial- and final-state parts nearly cancel can be off by a larger one. A member with unlike atoms of an element gives the sort that its note names. Unless the quantity names an element, that atom can be of another element from one member to the next, as the one that binds comes first. Outside metals each face has its own zero, its vacuum level, so a change of binding energy between faces includes that of their potentials, and spectra wouldn't show it as it stands. Members can differ in their site and coverage, and their own records have the known errors."], "members": [{"member": "bare α-Al₂O₃(0001)", "note": "1s of C in CF3COOH, bonded to 2 O and C, and to O of the surface; its sort is unchecked against measurements", "r²SCAN": 294.79, "HSE06": 294.98, "PBEsol": 294.66}, {"member": "hydroxylated α-Al₂O₃(0001), with 15.3 bridging OH per nm²", "note": "1s of C in CF3COOH, bonded to 2 O and C; its own record has a doubt; its sort is unchecked against measurements. Its energy was slow to settle, probably as electrons drifted into a level that the hole pulls down, so every functional's value may include some or all of that transfer. Its values, but for PBEsol's, are from a second start, which stops sooner, with less transfer of electrons, and where a transfer is real the first may be the better.", "HSE06": 293.85, "PBEsol": 293.4}]}, {"quantity": "shift from free CF3COOH's C bonded to 2 O and C, in eV", "methods_and_checks": ["Plane-wave PAW DFT in VASP 6.6.1, as the difference of total energies with and without a core hole, corrected on a surface for the hole's periodic images. Each functional takes the same structure, which r²SCAN+rVV10 in our DFT code relaxed, mostly from a learned potential's proposal. Each element's binding energies are tied to one measured line, so the functionals' agreement on their size shows little, and it's their changes between members that test them. The runs have a frozen core, and on our test molecules r²SCAN's 2p shifts of Al, Si, P and S were on average 6 to 7% larger than all-electron PySCF's, by up to 0.6 eV, and some metals' were off by as large a share or more. A small shift whose initial- and final-state parts nearly cancel can be off by a larger one. A member with unlike atoms of an element gives the sort that its note names. Unless the quantity names an element, that atom can be of another element from one member to the next, as the one that binds comes first. Outside metals each face has its own zero, its vacuum level, so a change of binding energy between faces includes that of their potentials, and spectra wouldn't show it as it stands. Members can differ in their site and coverage, and their own records have the known errors."], "members": [{"member": "bare α-Al₂O₃(0001)", "note": "1s of C in CF3COOH, bonded to 2 O and C, and to O of the surface; counted from free CF3COOH's C bonded to 2 O and C; its sort is unchecked against measurements", "r²SCAN": -1.61, "HSE06": -1.67, "PBEsol": -1.58}, {"member": "hydroxylated α-Al₂O₃(0001), with 15.3 bridging OH per nm²", "note": "1s of C in CF3COOH, bonded to 2 O and C; counted from free CF3COOH's C bonded to 2 O and C; its own record has a doubt; its sort is unchecked against measurements. Its energy was slow to settle, probably as electrons drifted into a level that the hole pulls down, so every functional's value may include some or all of that transfer. Its values, but for PBEsol's, are from a second start, which stops sooner, with less transfer of electrons, and where a transfer is real the first may be the better.", "HSE06": -2.8, "PBEsol": -2.84}]}, {"quantity": "shift from free CF3COOH's O bonded to H and C, in eV", "methods_and_checks": ["Plane-wave PAW DFT in VASP 6.6.1, as the difference of total energies with and without a core hole, corrected on a surface for the hole's periodic images. Each functional takes the same structure, which r²SCAN+rVV10 in our DFT code relaxed, mostly from a learned potential's proposal. Each element's binding energies are tied to one measured line, so the functionals' agreement on their size shows little, and it's their changes between members that test them. The runs have a frozen core, and on our test molecules r²SCAN's 2p shifts of Al, Si, P and S were on average 6 to 7% larger than all-electron PySCF's, by up to 0.6 eV, and some metals' were off by as large a share or more. A small shift whose initial- and final-state parts nearly cancel can be off by a larger one. A member with unlike atoms of an element gives the sort that its note names. Unless the quantity names an element, that atom can be of another element from one member to the next, as the one that binds comes first. Outside metals each face has its own zero, its vacuum level, so a change of binding energy between faces includes that of their potentials, and spectra wouldn't show it as it stands. Members can differ in their site and coverage, and their own records have the known errors."], "members": [{"member": "bare α-Al₂O₃(0001)", "note": "1s of O in CF3COOH, bonded to H and C; counted from free CF3COOH's O bonded to H and C; its sort is unchecked against measurements", "r²SCAN": -4.03, "HSE06": -4.08, "PBEsol": -3.98}, {"member": "hydroxylated α-Al₂O₃(0001), with 15.3 bridging OH per nm²", "note": "1s of O in CF3COOH, bonded to H and C; counted from free CF3COOH's O bonded to H and C; its own record has a doubt; its sort is unchecked against measurements", "r²SCAN": -4.21, "HSE06": -4.28, "PBEsol": -4.17}], "agreement": {"margin": 0.1, "all methods": {"on_each_member's_sign": {"agree": 2, "disagree": 0}, "on_each_pair's_order": {"agree": 1, "disagree": 0}}, "HSE06 against r²SCAN": {"on_each_member's_sign": {"agree": 2, "disagree": 0}, "on_each_pair's_order": {"agree": 1, "disagree": 0}, "mean_difference": -0.06, "mean_absolute_difference_as_percent_of_the_mean_size": 1.5, "mean_absolute_difference_in_changes_between_members_as_percent_of_their_mean_size": 11.1}, "PBEsol against r²SCAN": {"on_each_member's_sign": {"agree": 2, "disagree": 0}, "on_each_pair's_order": {"agree": 1, "disagree": 0}, "mean_difference": 0.045, "mean_absolute_difference_as_percent_of_the_mean_size": 1.1, "mean_absolute_difference_in_changes_between_members_as_percent_of_their_mean_size": 5.6}}}, {"quantity": "shift from free CF3COOH's C bonded to 3 F and C, in eV", "methods_and_checks": ["Plane-wave PAW DFT in VASP 6.6.1, as the difference of total energies with and without a core hole, corrected on a surface for the hole's periodic images. Each functional takes the same structure, which r²SCAN+rVV10 in our DFT code relaxed, mostly from a learned potential's proposal. Each element's binding energies are tied to one measured line, so the functionals' agreement on their size shows little, and it's their changes between members that test them. The runs have a frozen core, and on our test molecules r²SCAN's 2p shifts of Al, Si, P and S were on average 6 to 7% larger than all-electron PySCF's, by up to 0.6 eV, and some metals' were off by as large a share or more. A small shift whose initial- and final-state parts nearly cancel can be off by a larger one. A member with unlike atoms of an element gives the sort that its note names. Unless the quantity names an element, that atom can be of another element from one member to the next, as the one that binds comes first. Outside metals each face has its own zero, its vacuum level, so a change of binding energy between faces includes that of their potentials, and spectra wouldn't show it as it stands. Members can differ in their site and coverage, and their own records have the known errors."], "members": [{"member": "bare α-Al₂O₃(0001)", "note": "1s of C in CF3COOH, bonded to 3 F and C; counted from free CF3COOH's C bonded to 3 F and C; its own record has a doubt; its sort is unchecked against measurements. Its energy was slow to settle, probably as electrons drifted into a level that the hole pulls down, so every functional's value may include some or all of that transfer.", "r²SCAN": -1.62, "HSE06": -1.47, "PBEsol": -1.6}, {"member": "hydroxylated α-Al₂O₃(0001), with 15.3 bridging OH per nm²", "note": "1s of C in CF3COOH, bonded to 3 F and C; counted from free CF3COOH's C bonded to 3 F and C; its own record has a doubt; its sort is unchecked against measurements", "r²SCAN": -2.25, "HSE06": -2.24, "PBEsol": -2.25}], "agreement": {"margin": 0.1, "all methods": {"on_each_member's_sign": {"agree": 2, "disagree": 0}, "on_each_pair's_order": {"agree": 1, "disagree": 0}}, "HSE06 against r²SCAN": {"on_each_member's_sign": {"agree": 2, "disagree": 0}, "on_each_pair's_order": {"agree": 1, "disagree": 0}, "mean_difference": 0.08, "mean_absolute_difference_as_percent_of_the_mean_size": 4.1, "mean_absolute_difference_in_changes_between_members_as_percent_of_their_mean_size": 22.2}, "PBEsol against r²SCAN": {"on_each_member's_sign": {"agree": 2, "disagree": 0}, "on_each_pair's_order": {"agree": 1, "disagree": 0}, "mean_difference": 0.01, "mean_absolute_difference_as_percent_of_the_mean_size": 0.5, "mean_absolute_difference_in_changes_between_members_as_percent_of_their_mean_size": 3.2}}}, {"quantity": "shift from the substrate's own line, of a surface atom that the species has changed, in eV", "methods_and_checks": ["Plane-wave PAW DFT in VASP 6.6.1, as the difference of total energies with and without a core hole, corrected on a surface for the hole's periodic images. Each functional takes the same structure, which r²SCAN+rVV10 in our DFT code relaxed, mostly from a learned potential's proposal. Each element's binding energies are tied to one measured line, so the functionals' agreement on their size shows little, and it's their changes between members that test them. The runs have a frozen core, and on our test molecules r²SCAN's 2p shifts of Al, Si, P and S were on average 6 to 7% larger than all-electron PySCF's, by up to 0.6 eV, and some metals' were off by as large a share or more. A small shift whose initial- and final-state parts nearly cancel can be off by a larger one. A member with unlike atoms of an element gives the sort that its note names. Unless the quantity names an element, that atom can be of another element from one member to the next, as the one that binds comes first. Outside metals each face has its own zero, its vacuum level, so a change of binding energy between faces includes that of their potentials, and spectra wouldn't show it as it stands. Members can differ in their site and coverage, and their own records have the known errors."], "members": [{"member": "bare α-Al₂O₃(0001)", "note": "1s of surface O bonded to 2 Al, and to C of the species; its sort is unchecked against measurements", "r²SCAN": 1.55, "HSE06": 1.64, "PBEsol": 1.5}, {"member": "hydroxylated α-Al₂O₃(0001), with 15.3 bridging OH per nm²", "note": "1s of surface O bonded to 2 H and 2 Al; its own record has a doubt; its sort is unchecked against measurements", "r²SCAN": 2.37, "HSE06": 2.37, "PBEsol": 2.22}], "agreement": {"margin": 0.1, "all methods": {"on_each_member's_sign": {"agree": 2, "disagree": 0}, "on_each_pair's_order": {"agree": 1, "disagree": 0}}, "HSE06 against r²SCAN": {"on_each_member's_sign": {"agree": 2, "disagree": 0}, "on_each_pair's_order": {"agree": 1, "disagree": 0}, "mean_difference": 0.045, "mean_absolute_difference_as_percent_of_the_mean_size": 2.3, "mean_absolute_difference_in_changes_between_members_as_percent_of_their_mean_size": 11.0}, "PBEsol against r²SCAN": {"on_each_member's_sign": {"agree": 2, "disagree": 0}, "on_each_pair's_order": {"agree": 1, "disagree": 0}, "mean_difference": -0.1, "mean_absolute_difference_as_percent_of_the_mean_size": 5.1, "mean_absolute_difference_in_changes_between_members_as_percent_of_their_mean_size": 12.2}}}]}